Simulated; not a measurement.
{"formula": "AuInS2", "space_group": "Pccm", "property": "band gap under pressure", "method": {"name": "r²SCAN+rVV10, from cells of slightly less and more volume with the shape and atoms relaxed, at 0 K", "program": "dft", "known_error": "In our tests of r²SCAN on nine mostly stiff crystals without moments, the gap's dE/d ln V was on average 1.0 eV from the measured one and its dE/dP 7 meV per GPa, though a soft crystal's error per GPa can be many times that."}, "notes": ["Its molecules, chains or layers are only weakly bound to one another, so the modulus, and any slope per GPa, is rough.", "The slopes leave out spin–orbit coupling, which can change them.", "The remaining notes are on the crystal's structure and ground state.", "The gap in r²SCAN+rVV10 is typically 20 to 30% too narrow, by our tests."], "values": {"gap_slope_with_pressure_meV_per_GPa": -190, "gap_slope_with_log_volume_eV": 4.63, "least_direct_gap_slope_with_log_volume_eV": 3.68, "hydrostatic_bulk_modulus_GPa": 24.4}, "structure": {"cell": {"a": 4.32, "b": 6.647, "c": 6.628}, "sites": [["Au", "2a", 0, 0, 0], ["In", "2g", 0, 0.5, 0.25], ["S", "4q", 0.2929, 0.2898, 0]], "relaxed_in": "r²SCAN+rVV10", "starting_structure": "a calculated one from the Alexandria database"}, "ground_state": {"method": "r²SCAN+rVV10", "program": "dft", "energy_above_hull_meV_per_atom": 34, "band_gap_eV": 1.47, "band_gap_with_spin_orbit_eV": 1.37, "magnetic_order": "none"}, "notes_on_the_results": {"notes": ["With 2% less and more volume (steps of 0.02 in ln V), and the shape and atoms relaxed, the pressure changes by +0.53 and −0.45 GPa, which is a bulk modulus of 24.4 GPa. Each 1% of volume changes a by 0.87%, b by −0.07% and c by 0.20%.", "The r²SCAN+rVV10 gap changes by −94 meV when squeezed and by +91 meV when stretched, so dE/d ln V is 4.63 eV and dE/dP is −190.0 meV per GPa.", "The least direct gap changes by −77 meV when squeezed and by +71 meV when stretched, so its dE/d ln V is 3.68 eV and its dE/dP is −151.2 meV per GPa.", "The remaining notes are on the crystal's structure and ground state.", "The crystal lies 34 meV per atom above another structure of this formula, one from OQMD in space group R-3m."]}, "run_times": {"this_property": ["r²SCAN+rVV10 relaxation in a fixed cell, 6 runs (8 atoms, 192 k-points): from 5 s (1 step) to 13 s (4 steps) on 16 vCPUs, summing to 44 s.", "r²SCAN+rVV10 single point with band energies, 3 runs (8 atoms, bands at 54 k-points): from 16 s (54 k-points) to 16 s (48 k-points) on 4 vCPUs (Intel Xeon), summing to 48 s.", "Together these used 15 vCPU-minutes."]}}